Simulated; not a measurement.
{"property": "hyperfine couplings of a paramagnetic defect, as ESR and ENDOR would see them", "host": "β-Si₃N₄", "formula": "Si3N4", "defect": "P on a site of N", "symbol": "P_N", "charge": -1, "spin_S": "1/2", "lies_on": "site 2 of N's 2 kinds (3 Si at a mean 1.74 Å in the crystal)", "method": "Every coupling is calculated by DFT, and not measured, in the plane-wave PAW program VASP 6.6.1 (a patched build), with the tensors as in Szász, Hornos, Marsman and Gali (Phys. Rev. B 88, 075202). Each is under its method's name: the screened hybrid HSE06; DD-PBE0, an unscreened hybrid with a share of 1/ε∞ = 0.248 of exact exchange (with ε∞ from r²SCAN in our DFT code); the meta-GGA r²SCAN; or the GGA PBEsol. With less exact exchange a trapped carrier tends to spread further. The cell has 168 sites, on r²SCAN's lattice from our DFT code, with the Γ point alone, a cutoff of 400 eV and the PAW files N, P_GW and Si_GW. The starting structure and the spin came from an earlier search over sites, shapes and spins, in r²SCAN and HSE06 in our DFT code. HSE06 relaxed it at that spin, aiming at forces under 0.05 eV/Å. Each method was then made self-consistent at that one structure and spin, from HSE06's orbitals. The contact term includes VASP's perturbative term for the core's polarisation at N, which VASP finds with a GGA's potential in every method. It leaves out the frozen core's polarisation at P and Si. The calculation is scalar-relativistic, with no spin–orbit coupling, and so has no g shift and no orbital term. It has no vibrations either. Nuclear spins, moments and abundances are from EasySpin's table, after Stone (IAEA INDC(NDS)-0658 and 0650).", "lab_check": "For nuclei other than transition-metal guests' own, the method passed its check against 73 measured couplings of 45 centres: HSE06's median error in a coupling's size was 7%, with 65 within 30%. DD-PBE0's was 7%, r²SCAN's 10% and PBEsol's 19%. HSE06's median error in 16 measured quadrupole couplings' sizes was 8%, and 58 of 71 centres had the point group of their source's model. Signs weren't checked, and many of the measured values were read from abstracts or from others' tables. Another 8 measured centres have no finished calculation.", "known_error": "In tests in HSE06 on a few centres, the largest coupling of the atom with the most spin changed by up to 7% in a cell twice as large (5 centres, in SiC, AlN, Si₃N₄ and HfO₂), by up to 3% with a higher cutoff and finer grids (9 centres), and by under 1% when relaxed further (10). In the first two of those tests, weaker couplings changed by up to 11% and 6%. All of those were at the Γ point. For five more centres in smaller cells of InGaZnO₄, In₂O₃ and ZnO, three of them at a mean-value point, the higher cutoff and finer grids changed none by over 4%. In narrower gaps the spin reaches further, and the errors are larger: for Se⁺ in Si, in PBEsol, 512 sites on a mesh changed the nearest Si's coupling by about 20%, and a weaker one by over a factor of two. Each PAW file was tested on a few small radicals or free ions, against all-electron X2C in PySCF in the same functional, with the coupling's operator by our own code. Each isotope below has VASP's error in a for the worst test with s-like spin, and for the worst with pure p or d spin, whose a comes from polarisation alone, where there was such a test. Those errors are percentages of the all-electron HSE06 value, and a positive one lies on the side away from zero. With p or d spin, much of r²SCAN's and PBEsol's difference from HSE06 in a is this error in the core's treatment, so b and the atoms' spins compare the functionals more fairly. The field gradients weren't tested in that way. Quadrupole couplings of B, Zn, Ga, Ge and In may be somewhat off. Searching 47 defects again, with three times the random moves, found a state that was over 0.1 eV lower at 5 of their 154 stable charges (3%), all in oxides.", "definitions": "Couplings are for H = S·A·I, with the state's whole spin S, and include the sign of the isotope's magnetic moment. The isotropic part a is the contact term. The axial part b is half of the dipolar principal value of largest size, so an axial tensor has a + 2b along its axis and a − b across it. At g = 2, 28.0 MHz splits a line by 1 mT. Vzz is the electric field gradient's principal value of largest size, and η is |Vxx − Vyy|/|Vzz|. In the methods other than HSE06, b and Vzz are from the principal values whose axes lie nearest to HSE06's. An atom's spin is the net spin, in electrons, of all the space that is nearer to it than to any other atom, so a vacancy's is shared among its neighbours. The parts by angular momentum are those within its PAW sphere, which misses much of a diffuse orbital and can take in some of a neighbour's. Places are in Å from the defect's middle. They and the axes are in the Cartesian frame of the primitive cell below. A small v is a vacancy.", "notes": ["In the search this charge was never the lowest, at any Fermi level in the gap, so it would be seen only out of equilibrium, as after light or irradiation."], "structure_in_HSE06": {"in_words": "One P lies 0.64 Å from a 3-fold site of N, with 3 Si at 2.08 to 2.18 Å.", "atoms_as_element_x_y_z_spin": ["P 0.00 0.00 0.00 0.01", "Si -1.52 1.41 -0.12 0.00", "Si 1.24 0.00 -1.69 0.00", "Si 1.34 -0.06 1.71 0.33"]}, "spin_on_all_atoms_by_element": {"HSE06": {"N": 0.36, "P": 0.01, "Si": 0.64}, "DD-PBE0": {"N": 0.36, "P": 0.01, "Si": 0.64}, "r²SCAN": {"N": 0.36, "P": 0.01, "Si": 0.64}, "PBEsol": {"N": 0.37, "P": 0.01, "Si": 0.63}}, "isotopes": {"³¹P": {"I": "1/2", "γ/2π_MHz/T": 17.251, "natural_abundance_percent": 100.0, "tests_on_radicals": {"with s-like spin": {"all_electron_a_in_HSE06_MHz": 1159, "VASP's_error_percent": {"HSE06": 2, "r²SCAN": -4, "PBEsol": 3}}, "with pure p spin": {"all_electron_a_in_HSE06_MHz": 131, "VASP's_error_percent": {"HSE06": 14, "r²SCAN": -21, "PBEsol": 31}}, "VASP's_error_in_b_in_HSE06_percent": -1}}, "²⁹Si": {"I": "1/2", "γ/2π_MHz/T": -8.465, "natural_abundance_percent": 4.6832, "tests_on_radicals": {"with s-like spin": {"all_electron_a_in_HSE06_MHz": -416, "VASP's_error_percent": {"HSE06": 1, "r²SCAN": -5, "PBEsol": 2}}, "with pure p spin": {"all_electron_a_in_HSE06_MHz": -145, "VASP's_error_percent": {"HSE06": 3, "r²SCAN": -15, "PBEsol": 8}}, "VASP's_error_in_b_in_HSE06_percent": -1}}, "¹⁴N": {"I": "1", "γ/2π_MHz/T": 3.078, "Q_barn": 0.02044, "natural_abundance_percent": 99.632, "tests_on_radicals": {"with s-like spin": {"all_electron_a_in_HSE06_MHz": 127, "VASP's_error_percent": {"HSE06": 2, "r²SCAN": 13, "PBEsol": 5}}, "with pure p spin": {"all_electron_a_in_HSE06_MHz": 26.2, "VASP's_error_percent": {"HSE06": 6, "r²SCAN": 67, "PBEsol": 22}}, "VASP's_error_in_b_in_HSE06_percent": 3}}}, "about_the_shells": "No symmetry was imposed on the runs. The approximate point group has those of the crystal's operations that keep the nearby atoms within 0.07 Å (0.2 Å in a flexible network, if its bonds match), and the main spins and their couplings within 15%, in HSE06 or on a mesh if one was run. Spins and tensors are averaged over it, since the supercell and its k-point often have less symmetry than the defect. Where they split like nuclei by more than that, the group found is too low. A shell is the nuclei of one element that lie about as far from the defect's middle and whose principal values match within about 5% of the largest, by symmetry or by chance. Its values are their mean, and its place, neighbours and axis are those of one of them. Only the defect's own atoms, those with the most spin and the most strongly coupled are given, and none that lies nearly as close to the defect's image in the next cell. The values are for one frozen structure, whose spin can be gathered on fewer atoms than ESR finds. A real centre that hops or tunnels between like distortions shows their average, and one on another of the host's sites may differ.", "approximate_point_group": "C1", "shells": [{"nucleus": "³¹P", "count": 1, "role": "the defect's own", "place_Å": "0.00 0.00 0.00", "from_the_nearest_atom_with_the_most_spin_Å": 2.18, "neighbours": "3 Si at 2.08 to 2.18 Å", "spin_on_each_atom": {"HSE06": 0.005, "DD-PBE0": 0.005, "r²SCAN": 0.005, "PBEsol": 0.007}, "spin_in_its_sphere_in_HSE06": {"s": 0.001, "p": 0.002}, "isotropic_a_MHz": {"HSE06": 17.9, "DD-PBE0": 17.9, "r²SCAN": 14.8, "PBEsol": 18.8}, "axial_b_MHz": {"HSE06": 2.21, "DD-PBE0": 2.22, "r²SCAN": 1.92, "PBEsol": 2.33}, "principal_values_in_HSE06_MHz": [22.3, 15.9, 15.4], "axis_of_b_in_HSE06": "0.70 -0.02 0.72"}, {"nucleus": "²⁹Si", "count": 1, "role": "the one with the most spin in HSE06", "place_Å": "1.34 -0.06 1.71", "neighbours": "3 N at 1.75 to 1.76 Å, 1 P at 2.18 Å and 1 Si at 2.45 Å", "spin_on_each_atom": {"HSE06": 0.326, "DD-PBE0": 0.326, "r²SCAN": 0.324, "PBEsol": 0.297}, "spin_in_its_sphere_in_HSE06": {"s": 0.03, "p": 0.088, "d": 0.044}, "isotropic_a_MHz": {"HSE06": -272, "DD-PBE0": -273, "r²SCAN": -282, "PBEsol": -251}, "axial_b_MHz": {"HSE06": -34.1, "DD-PBE0": -34.2, "r²SCAN": -34.5, "PBEsol": -31.3}, "principal_values_in_HSE06_MHz": [-341, -239, -238], "axis_of_b_in_HSE06": "0.42 -0.29 0.86"}, {"nucleus": "²⁹Si", "count": 1, "place_Å": "-1.33 1.31 2.80", "from_the_nearest_atom_with_the_most_spin_Å": 3.19, "neighbours": "4 N at 1.70 to 1.74 Å", "spin_on_each_atom": {"HSE06": 0.034, "DD-PBE0": 0.034, "r²SCAN": 0.035, "PBEsol": 0.034}, "spin_in_its_sphere_in_HSE06": {"s": 0.013, "p": 0.019, "d": 0.002}, "isotropic_a_MHz": {"HSE06": -121, "DD-PBE0": -121, "r²SCAN": -128, "PBEsol": -126}, "axial_b_MHz": {"HSE06": -6.94, "DD-PBE0": -6.95, "r²SCAN": -6.99, "PBEsol": -6.46}, "principal_values_in_HSE06_MHz": [-135, -114, -114], "axis_of_b_in_HSE06": "0.95 -0.30 0.07"}, {"nucleus": "²⁹Si", "count": 1, "place_Å": "1.44 -2.61 -0.15", "from_the_nearest_atom_with_the_most_spin_Å": 3.16, "neighbours": "4 N at 1.73 to 1.75 Å", "spin_on_each_atom": {"HSE06": 0.021, "DD-PBE0": 0.021, "r²SCAN": 0.023, "PBEsol": 0.025}, "spin_in_its_sphere_in_HSE06": {"s": 0.009, "p": 0.01, "d": 0.001}, "isotropic_a_MHz": {"HSE06": -82.6, "DD-PBE0": -82.0, "r²SCAN": -88.7, "PBEsol": -100}, "axial_b_MHz": {"HSE06": -3.69, "DD-PBE0": -3.7, "r²SCAN": -3.74, "PBEsol": -3.63}, "principal_values_in_HSE06_MHz": [-89.9, -79.0, -78.7], "axis_of_b_in_HSE06": "-0.08 0.47 0.88"}, {"nucleus": "¹⁴N", "count": 1, "place_Å": "0.22 0.62 2.88", "from_the_nearest_atom_with_the_most_spin_Å": 1.75, "neighbours": "3 Si at 1.70 to 1.75 Å", "spin_on_each_atom": {"HSE06": 0.095, "DD-PBE0": 0.095, "r²SCAN": 0.095, "PBEsol": 0.089}, "spin_in_its_sphere_in_HSE06": {"s": 0.024, "p": 0.042}, "isotropic_a_MHz": {"HSE06": 79.4, "DD-PBE0": 79.6, "r²SCAN": 81.8, "PBEsol": 73.8}, "core's_part_of_a_in_HSE06_MHz": -1.77, "axial_b_MHz": {"HSE06": 3.43, "DD-PBE0": 3.44, "r²SCAN": 3.49, "PBEsol": 3.16}, "principal_values_in_HSE06_MHz": [86.3, 76.2, 75.8], "axis_of_b_in_HSE06": "0.73 -0.65 -0.19", "quadrupole_coupling_eQVzz/h_MHz": {"HSE06": -1.41, "DD-PBE0": -1.42, "r²SCAN": -1.34, "PBEsol": -1.35}, "η_in_HSE06": 0.9}, {"nucleus": "²⁹Si", "count": 1, "place_Å": "1.39 -2.63 5.72", "from_the_nearest_atom_with_the_most_spin_Å": 4.77, "neighbours": "4 N at 1.71 to 1.73 Å", "spin_on_each_atom": {"HSE06": 0.018, "DD-PBE0": 0.018, "r²SCAN": 0.019, "PBEsol": 0.02}, "spin_in_its_sphere_in_HSE06": {"s": 0.008, "p": 0.009, "d": 0.001}, "isotropic_a_MHz": {"HSE06": -72.1, "DD-PBE0": -71.7, "r²SCAN": -77.1, "PBEsol": -85.2}, "axial_b_MHz": {"HSE06": -3.44, "DD-PBE0": -3.45, "r²SCAN": -3.52, "PBEsol": -3.41}, "principal_values_in_HSE06_MHz": [-78.9, -68.7, -68.5], "axis_of_b_in_HSE06": "0.18 -0.50 0.85"}, {"nucleus": "²⁹Si", "count": 1, "place_Å": "1.21 0.02 4.16", "from_the_nearest_atom_with_the_most_spin_Å": 2.45, "neighbours": "4 N at 1.72 to 1.80 Å and 1 Si at 2.45 Å", "spin_on_each_atom": {"HSE06": 0.181, "DD-PBE0": 0.182, "r²SCAN": 0.179, "PBEsol": 0.168}, "spin_in_its_sphere_in_HSE06": {"s": 0.005, "p": 0.042, "d": 0.035}, "isotropic_a_MHz": {"HSE06": -35.6, "DD-PBE0": -35.6, "r²SCAN": -42.7, "PBEsol": -40.1}, "axial_b_MHz": {"HSE06": -17.4, "DD-PBE0": -17.4, "r²SCAN": -17.5, "PBEsol": -16.6}, "principal_values_in_HSE06_MHz": [-70.3, -18.3, -18.1], "axis_of_b_in_HSE06": "-0.43 0.26 0.86"}, {"nucleus": "¹⁴N", "count": 1, "place_Å": "1.53 -1.78 1.36", "from_the_nearest_atom_with_the_most_spin_Å": 1.76, "neighbours": "3 Si at 1.70 to 1.76 Å", "spin_on_each_atom": {"HSE06": 0.055, "DD-PBE0": 0.056, "r²SCAN": 0.055, "PBEsol": 0.054}, "spin_in_its_sphere_in_HSE06": {"s": 0.015, "p": 0.019}, "isotropic_a_MHz": {"HSE06": 48.4, "DD-PBE0": 48.4, "r²SCAN": 49.5, "PBEsol": 48.7}, "core's_part_of_a_in_HSE06_MHz": -0.42, "axial_b_MHz": {"HSE06": 1.63, "DD-PBE0": 1.64, "r²SCAN": 1.61, "PBEsol": 1.47}, "principal_values_in_HSE06_MHz": [51.7, 46.9, 46.7], "axis_of_b_in_HSE06": "-0.02 0.85 0.53", "quadrupole_coupling_eQVzz/h_MHz": {"HSE06": -2.31, "DD-PBE0": -2.31, "r²SCAN": -2.28, "PBEsol": -2.18}, "η_in_HSE06": 0.57}], "agreement_between_methods": {"about": "Each is against HSE06. The overlap is 1 − Σ|s − s′|/Σ(|s| + |s′|) over all atoms, and is 1 where their spins are the same. The counts and the mean are over the shells above that have a principal value of 5 MHz or more in HSE06, and the mean is of the changes' sizes, in the principal value whose axis lies nearest to that of HSE06's largest. DD-PBE0 has nearly HSE06's share of exact exchange in this host, so their agreement is little test.", "DD-PBE0": {"overlap_of_the_atoms'_spins": 1.0, "shells_with_the_same_sign_of_a": "8 of 8", "same_strongest_shell": true, "mean_change_in_the_largest_principal_value_percent": 0}, "r²SCAN": {"overlap_of_the_atoms'_spins": 0.99, "shells_with_the_same_sign_of_a": "8 of 8", "same_strongest_shell": true, "mean_change_in_the_largest_principal_value_percent": 7}, "PBEsol": {"overlap_of_the_atoms'_spins": 0.95, "shells_with_the_same_sign_of_a": "8 of 8", "same_strongest_shell": true, "mean_change_in_the_largest_principal_value_percent": 8}}, "host_crystal": {"space_group": "P6_3/m", "primitive_cell_Å": ["0.0000 0.0000 -2.9061", "3.8027 -6.5865 0.0000", "-7.6055 0.0000 0.0000"], "supercell_matrix": [[0, 2, 1], [0, 1, -1], [-4, -1, 0]], "nearest_image_Å": 13.2}, "run_times": ["a rough start in PBEsol or PBEsol+U, an HSE06 relaxation, and the couplings in HSE06 and then in the three other methods, in VASP (168 atoms): 2,930 s on 16 vCPUs (AMD EPYC)."]}